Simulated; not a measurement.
{"formula": "Na2AmS3", "space_group": "C2/m", "property": "band gap", "method": {"name": "HSE06, without phonons or spin–orbit coupling", "program": "Our DFT code, with its own PAW data", "known_error": "We have no test on such magnets, and in our tests on four magnetic dioxides of actinides HSE06 missed the measured gap by 0.3 eV on average."}, "notes": ["With americium this gap may depend on the code: in our one test, of its diiodide, VASP's was 0.4 eV narrower than our DFT code's.", "HSE06 with spin–orbit coupling isn't set up here for magnets.", "Spin–orbit coupling, which is left out, splits a partly filled f shell, and may change this gap markedly.", "The remaining notes are on the crystal's structure and ground state.", "Nearly all the compounds of Am from which the hull is built are copies of like elements' compounds, so a missing competing phase is likelier than usual.", "A partly filled 5f shell has several states in r²SCAN, and a calculation can end in one that is up to 0.1 eV per atom above the lowest, with another gap and another ranking of the magnetic orders. In our tests against measurement, r²SCAN bound trivalent americium too weakly, by about 0.8 eV for each Am atom, and tetravalent by 0.4. So it can make americium divalent where it really isn't.", "The ground state's moments on americium are the spins alone, without the orbital moments that spin–orbit coupling brings. In trivalent americium, the usual kind, the orbital moment cancels the spin, so americium may really have no moment.", "r²SCAN puts the filled 5f levels of americium too high and the empty ones too low, which can close a gap, and then makes its magnetic order unreliable.", "r²SCAN can give a metal moments that are too large, or that the real one lacks, and can choose the wrong order."], "caution": "The crystal's structure or ground state is in some doubt; see the notes after the results.", "structure": {"cell": {"a": 6.985, "b": 12.087, "c": 6.931, "beta": 109.71}, "sites": [["Na", "2a", 0, 0, 0], ["Na", "2d", 0, 0.5, 0.5], ["Na", "4g", 0, 0.3398, 0], ["Am", "4h", 0, 0.1668, 0.5], ["S", "4i", 0.2235, 0, 0.7303], ["S", "8j", 0.2458, 0.1774, 0.2725]], "relaxed_in": "r²SCAN", "starting_structure": "a guess, made by putting other elements into another crystal's structure, with its cell estimated from like compounds, by learned potentials and a fit to DFT's volumes"}, "values": {"band_gap_eV": 0.42, "gap_type": null, "least_direct_gap_eV": null, "band_gap_with_spin_orbit_eV": null}, "ground_state": {"method": "r²SCAN", "program": "our DFT code", "energy_above_hull_meV_per_atom": 28, "band_gap_eV": 0.0, "band_gap_with_spin_orbit_eV": 0.0, "magnetic_order": "ferromagnetic", "kind_of_order_is_decided_in_this_method": false}, "notes_on_the_results": {"notes": ["By itself the majority spin has a gap of 0.42 eV, and the minority spin one of 4.68.", "The band edges were sought over the whole zone, but the least direct gap wasn't.", "HSE06's state is the lowest that our DFT code found in a search among other orbitals, spin states and valences, in the ground state's cell and magnetic order.", "It lies 1.0 meV per atom below the state that HSE06 reaches without a search, which over the whole zone has no gap, or one under 0.05 eV.", "So the result hangs on a very small difference in energy.", "Its electrons have less symmetry than the structure, which wasn't relaxed in that state.", "A distortion would probably widen the gap.", "The search can miss a lower state, and doesn't try orders of the charges or orbitals that need a larger cell.", "The gap is from a k-mesh of 64 points, and changes by under 1% on one of 216.", "The remaining notes are on the crystal's structure and ground state.", "The magnetic order is undecided, since the lowest states are too close to rank with confidence."]}, "run_times": {"this_property": ["Our DFT code, HSE06 single point (12 atoms, 4×4×4 k-mesh, spin-polarised): 2.9 min on 16 vCPUs (Intel Xeon).", "Our DFT code, HSE06 search for a lower state of the electrons (12 atoms, 4×4×4 k-mesh, spin-polarised): 24 min on 16 vCPUs (Intel Xeon).", "Our DFT code, HSE06 single point with a search for the band edges (12 atoms, 4×4×4 k-mesh, spin-polarised): 4.3 min on 16 vCPUs (Intel Xeon).", "Our DFT code, HSE06 single point with a search for the band edges, on a denser k-mesh (12 atoms, 6×6×6 k-mesh, spin-polarised): 8.8 min on 16 vCPUs (Intel Xeon).", "Our DFT code, HSE06 single point, repeated for the band edges of the state without a search (12 atoms, 4×4×4 k-mesh, spin-polarised): 70 s on 16 vCPUs (Intel Xeon).", "Our DFT code, HSE06 single point for the band edges of the state without a search (12 atoms, 4×4×4 k-mesh, spin-polarised): 34 s on 16 vCPUs (Intel Xeon).", "Together these used 11 vCPU-hours."]}}